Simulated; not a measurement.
{"molecule": "SiCl3Br", "what": "The cross section and rate for the ionisation of bromotrichlorosilane by electrons, with its polarisability, in the gas", "formula": "BrCl3Si", "about": "Each species is calculated as one molecule in vacuum, in its lowest form found. Molecules are chosen to fill series, and some have never been made.", "series": ["The ions of MCl3Br, in the gas", "The ions of SiBrX3, in the gas", "The ions of SiCl3X, in the gas", "The ions of SiClₙBr, in the gas", "The ions of SiCl₄₋ₙBrₙ, in the gas"], "method": {"structure": "The lowest form found of the neutral, a singlet, from starts that the learned potential OrbMol-v2 proposed. It was relaxed in ωB97X-D3(BJ), in PySCF.", "cross_section": "The binary-encounter-Bethe (BEB) model of Kim and Rudd (Phys. Rev. A 50, 3954), a formula with no fitted constant, on the binding and kinetic energies of Hartree–Fock orbitals from PySCF 2.15.1. Those are in def2-TZVP. The level with the largest share (94%) of the orbital that ωB97X-D3(BJ)'s ion lacks is moved to ωB97M-V's vertical ionisation energy, as is any that lies above that, and the others keep Hartree–Fock's energies, which are often too deep. The rates depend strongly on those levels, so they're rougher than the peak. It's the total over all the ions that a collision gives, but leaves out excitation followed by autoionisation. Orbitals of like energies are listed together. Atoms beyond Ne have that basis uncontracted, and SBKJC core potentials, after Huo and Kim (Chem. Phys. Lett. 319, 576). Ionisation from those cores is left out.", "on_G₀W₀'s_levels": "The same sum, on ωB97X-D3(BJ)'s orbitals in that basis, with their binding energies from PySCF's G₀W₀ (density-fitted, by analytic continuation), and with no level moved. Each estimates a band of the photoelectron spectrum, without spin–orbit coupling, though beyond about 20 eV a real band often breaks up into satellites. Levels that DFT puts deeper than 40 eV only keep DFT's energies, and are marked so. A level's make-up is Löwdin's, in the free atoms' orbitals.", "dipole_and_polarisability": "ωB97M-V without its VV10 term, in PySCF, with all electrons in x2c-TZVPPall and diffuse functions. The polarisability is the electronic part alone, from the dipole in small static fields."}, "checks_against_measurements": ["On 13 measured peak cross sections of main-group molecules (etchants, CO2 and halides of Si, Ga, Ge and Sn), BEB on Hartree–Fock's levels is off by a mean of 1.54 Å² (20.6%), and it misses the limits that were set beforehand (20% in values, 50% in their differences, and 85% of those with the right sign). Its mean signed error is -9.8%, and its largest is 3.71 Å². Its differences between related molecules are 38% off, and 10 of the 11 that are clearly not zero have the right sign. On those 13, BEB on G₀W₀'s levels is off by 22.7%, and misses the limits too. On 7 more (alcohols, oxides of nitrogen and C2H2), which are too few to judge, the two are off by 12.5% and 20.6%, or 16.1% and 19.5% with a rough value for SiMe4.", "The rates, and the cross sections away from the peak, aren't checked.", "On 240 measured photoelectron bands up to 20 eV, of 50 small closed-shell molecules with no metal (matched in order), G₀W₀ is off by a mean of 0.24 eV (1.6%) and at most 1.0 eV, which passes the limit of 3% that was set beforehand. On 58 measured first bands of closed shells, many with heavy atoms, G₀W₀ is off by a mean of 0.15 eV (1.3%) and at most 0.5 eV, which passes the limit of 3% that was set beforehand. Radicals' aren't checked.", "On 16 measured polarisabilities (of hydrides, halides, three metallocenes and OsO4), ωB97M-V is off by a mean of 0.31 Å³ (3.6%), which passes the limit of 6% that was set beforehand, as do its trends. Its mean signed error is -2.2%, and its largest is 0.93 Å³. Its differences between related molecules are 11% off, and 23 of the 23 that are clearly not zero have the right sign."], "vertical_ionisation_energy_eV": {"ωB97M-V": 11.23, "PBE0-D3(BJ)": 10.95, "r²SCAN-D4": 10.71, "B2GP-PLYP-D3(BJ)": 11.26, "CCSD(T)": 11.35}, "Hartree–Fock_orbitals_[binding_eV,kinetic_eV,electrons]": [[12.0, 20.1, 4, "moved to the ionisation energy"], [12.9, 25.1, 2], [13.4, 23.2, 6], [14.1, 22.2, 4], [15.7, 18.3, 2], [16.2, 21.2, 4], [19.5, 17.4, 2], [29.0, 13.4, 2], [30.4, 14.9, 4], [31.8, 12.0, 2]], "BEB_cross_section_Å²": {"12 eV": 0.195, "15 eV": 1.63, "20 eV": 5.35, "30 eV": 10.4, "50 eV": 14.3, "70 eV": 15.0, "100 eV": 14.3, "200 eV": 11.0, "500 eV": 6.28, "1000 eV": 3.75}, "its_peak": {"eV": 70, "Å²": 15.0}, "BEB_rate_coefficient_for_Maxwellian_electrons_m³_per_s": {"kT = 2 eV": {"value": 2.2e-16, "with_the_methods'_highest_and_lowest_ionisation_energies": [2.1e-16, 2.8e-16]}, "kT = 3 eV": {"value": 2.3e-15, "with_the_methods'_highest_and_lowest_ionisation_energies": [2.3e-15, 2.7e-15]}, "kT = 5 eV": {"value": 1.8e-14, "with_the_methods'_highest_and_lowest_ionisation_energies": [1.8e-14, 1.9e-14]}, "kT = 10 eV": {"value": 1e-13, "with_the_methods'_highest_and_lowest_ionisation_energies": [1e-13, 1.1e-13]}}, "on_G₀W₀'s_levels": {"G₀W₀_levels_[binding_eV,kinetic_eV,electrons,make-up]": [[11.5, 20.9, 4, "73% Br 4p, 26% Cl 3p"], [12.2, 25.4, 2, "100% Cl 3p"], [12.7, 23.1, 6, "76% Cl 3p, 21% Br 4p"], [13.3, 22.2, 4, "94% Cl 3p"], [14.8, 18.2, 2, "41% Cl 3p, 32% Br 4p"], [15.2, 21.0, 4, "74% Cl 3p"], [18.1, 17.3, 2, "47% Cl 3p, 22% Si 3s"], [24.8, 13.7, 2, "77% Br 4s"], [25.8, 15.0, 4, "84% Cl 3s"], [27.0, 11.7, 2, "66% Cl 3s, 22% Si 3s"]], "BEB_cross_section_Å²": {"12 eV": 0.124, "15 eV": 2.02, "20 eV": 6.22, "30 eV": 11.7, "50 eV": 15.9, "70 eV": 16.5, "100 eV": 15.6, "200 eV": 11.9, "500 eV": 6.74, "1000 eV": 4.02}, "its_peak": {"eV": 67, "Å²": 16.5}, "BEB_rate_coefficient_for_Maxwellian_electrons_m³_per_s": {"kT = 2 eV": 2.6e-16, "kT = 3 eV": 2.7e-15, "kT = 5 eV": 2.1e-14, "kT = 10 eV": 1.1e-13}, "agreement": "Its first level, at 11.46 eV, is 1% above ωB97M-V's vertical ionisation energy without its spin–orbit shift. Its peak is 10% above that on Hartree–Fock's levels, and its rate at kT = 3 eV is 17% above theirs."}, "in_ωB97M-V": {"dipole_moment_D": 0.12, "mean_polarisability_Å³": 12.6}, "atoms_in_ωB97X-D3(BJ)_Å": "Si 0.000 0.000 0.000; Cl 1.474 -1.106 -0.825; Cl 0.616 1.915 0.171; Cl -0.435 -0.728 1.832; Br -1.773 -0.087 -1.261", "run_times": ["ωB97X-D3(BJ) relaxations of a neutral species, with its vibrations, and its single points in four functionals and with spin–orbit coupling, and its ions at that structure, its Hartree–Fock orbitals and its dipole in small fields, in PySCF (5 atoms): 497 s on 4 vCPUs (AMD EPYC).", "ωB97X-D3(BJ) single points of a neutral and its cation, with the neutral's Hartree–Fock orbitals and G0W0 levels, in PySCF (5 atoms): 91 s on 4 vCPUs (AMD EPYC)."]}